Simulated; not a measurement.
{"formula": "Ga3AlSb4", "space_group": "P-43m", "property": "point defect", "of": {"defect": "Sb on Ga's site"}, "method": {"name": "HSE06 supercell at one k-point, with the atoms held where r²SCAN+rVV10 left them after a search in PBEsol, and corrected for its size", "program": "VASP 6.6.1, with our DFT code for the band gap and the permittivities, and pydefect 0.10.1 for the correction", "known_error": "This sort of defect wasn't checked systematically, but donors' levels deeper than 0.1 eV were 0.3 eV from measured ones on average, and anion vacancies' 0.5 eV."}, "notes": ["Charges from +2 to 0 were calculated, in a supercell of 48 atoms whose images lie 10.6 Å apart. There, at one mean-value k-point, away from Γ, VASP relaxed nine defect structures with PBEsol, and then, with r²SCAN+rVV10, the best at each charge that the defect held. A relaxation stops, often at its first step in the second functional, once it is predicted to gain under 4 meV more in the first or 8 meV in the second, and that gain is counted. One that runs out of steps may have up to 50 meV left. The size correction (after Kumagai and Oba) uses a static permittivity of 14.8.", "Only the nearest neighbours are listed, so longer bonds may be left out.", "The remaining notes are on the crystal's structure and ground state.", "Without spin–orbit coupling, a narrow gap in r²SCAN+rVV10 of a compound of Sb, Te, Hg or Tl can be too wide as well as too narrow.", "With spin–orbit coupling a gap in r²SCAN+rVV10 is usually too narrow, so it needn't be nearer the real one than the gap without."], "caution": "Some of these results are doubtful; see the notes after them.", "structure": {"cell": {"a": 6.119}, "sites": [["Ga", "3c", 0, 0.5, 0.5], ["Al", "1a", 0, 0, 0], ["Sb", "4e", 0.2507, 0.2507, 0.2507]], "relaxed_in": "r²SCAN+rVV10", "starting_structure": "an ordered model of a disordered alloy, made by putting other elements into a structure from the Materials Project or the Crystallography Open Database and relaxing it with the learned potential PET-OMat"}, "values": {"host_band_gap_eV": 1.06, "stable_charges": [2, 1, 0], "further_charges_may_be_stable": true, "transition_levels": [{"charges": "+2/+1", "above_valence_band_eV": 0.46, "below_conduction_band_eV": 0.6}, {"charges": "+1/0", "above_valence_band_eV": 0.99, "below_conduction_band_eV": 0.08}]}, "ground_state": {"method": "r²SCAN+rVV10", "program": "our DFT code", "energy_above_hull_meV_per_atom": 2, "magnetic_order": "none"}, "notes_on_the_results": {"notes": ["VASP then ran HSE06 on three of the defect's structures and on the perfect cell, with the atoms held. Those are the states that were stable in r²SCAN or might become so, and the hybrid hasn't tested any other charge. The valence-band top is the perfect cell's highest level, moved by r²SCAN's step from its k-point to the true top, and the gap of 1.1 eV is HSE06's by our DFT code. These values leave out spin–orbit coupling, which narrows the ground state's gap by 0.22 eV.", "As the Fermi level rises through the gap, the defect's charge goes from +2 to +1, then 0. (+2/+1) lies 0.46 eV above the valence-band top and 0.60 eV below the conduction-band bottom. (+1/0) lies 0.99 eV above the valence-band top and 0.08 eV below the conduction-band bottom. No negative state was found to be stable in the gap.", "Counting from the valence-band top, the study from r²SCAN+rVV10's energies, in the same gap, has (+2/+1) at 0.32 eV; (+1/0) at 0.89 eV.", "At a charge of +2, it has 4 Sb at 2.83 Å, where Ga had 4 Sb at 2.65 Å. At a charge of +1, with one unpaired electron and 75% of the atoms' spin on five Sb, it has 4 Sb at 2.88 Å, where Ga had 4 Sb at 2.65 Å. At a charge of 0, it has 3 Sb at 2.81 Å, 1 Al at 3.21 Å and 2 Ga at 3.36 Å, where Ga had 4 Sb at 2.65 Å, and lies 1.5 Å off the site.", "No run was made at a negative charge, since the search stops where PBEsol shows no level of the defect's own for more electrons, so such a state isn't ruled out."]}, "run_times": {"this_property": ["Our DFT code, r²SCAN single point, 2 runs (8 atoms): 6 s (54 k-points) and 10 s (256 k-points) on 4 vCPUs (AMD EPYC).", "Our DFT code, r²SCAN single point with band energies, 3 runs (8 atoms, 5×5×5 k-mesh): from 6 s (bands at 4 k-points) to 12 s (bands at 36 k-points) on 4 vCPUs (AMD EPYC), summing to 27 s.", "Our DFT code, HSE06 single point with band energies (8 atoms, 5×5×5 k-mesh, bands at 2 k-points): 44 s on 16 vCPUs (AMD EPYC).", "Our DFT code, r²SCAN DFPT Γ-point phonons, permittivity and Born charges with their ground state (8 atoms, 256 k-points, 256-point k-mesh for the density and further k-points of its own for the field's response): 49 s on 16 vCPUs (AMD EPYC).", "pydefect, finite-size charge corrections, 9 runs: 2 to 3 s each on 4 vCPUs, summing to 19 s.", "Its runs, timed or not, include those on the perfect crystal, and the semilocal search for the defect's structures."]}}